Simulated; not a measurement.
{"formula": "La2Si2O7", "space_group": "P1", "property": "point defect", "of": {"defect": "Fe on La's site", "site": ["La", "1a", 0.0624, 0.5271, 0.481]}, "method": {"name": "r²SCAN supercell at one k-point, searched from several starting structures in PBEsol, relaxed in VASP, given its energies by single points in our DFT code, corrected for its size, and set against HSE06's band edges", "program": "VASP 6.6.1 for the supercells' structures, with our DFT code for their energies, our DFT code for the band edges and the permittivity, and pydefect 0.10.1 for the correction", "known_error": "Twenty-nine levels of Ti to Cu, nearly all in tetrahedral semiconductors, were 0.2 eV from measured ones on average, but both in gaps of over 3.5 eV were 0.8 too high; formation energies were 0.5 eV off for Schottky and Frenkel pairs, nearly all in halides, and a like calculation of neutral oxygen vacancies was 0.8 eV off. All those tests but the oxygen vacancies' had VASP's energies for the supercells, and not our DFT code's. The cells weren't relaxed again in our DFT code, which would usually change the energies only slightly. A capture's relaxation and emission peak are more sensitive to that."}, "notes": ["The remaining notes are on the crystal's structure and ground state.", "The gap in r²SCAN is typically 20 to 30% too narrow, by our tests."], "caution": "Some of these results are doubtful; see the notes after them.", "structure": {"cell": {"a": 6.768, "b": 6.952, "c": 6.988, "alpha": 63.68, "beta": 88.03, "gamma": 88.82}, "sites": [["La", "1a", 0, 0, 0], ["La", "1a", 0.0624, 0.5271, 0.481], ["La", "1a", 0.3081, 0.003, 0.4921], ["La", "1a", 0.5745, 0.4412, 0.8538], ["Si", "1a", 0.1111, 0.4818, 0.9661], ["Si", "1a", 0.4614, 0.8725, 0.0539], ["Si", "1a", 0.5766, 0.4371, 0.3561], ["Si", "1a", 0.8082, 0.0183, 0.497], ["O", "1a", 0.0267, 0.6077, 0.0987], ["O", "1a", 0.2397, 0.6227, 0.7421], ["O", "1a", 0.2565, 0.2794, 0.0967], ["O", "1a", 0.3138, 0.9631, 0.857], ["O", "1a", 0.3205, 0.8202, 0.2652], ["O", "1a", 0.3667, 0.3552, 0.4779], ["O", "1a", 0.5556, 0.6257, 0.107], ["O", "1a", 0.6385, 0.0407, 0.01], ["O", "1a", 0.6437, 0.8488, 0.6441], ["O", "1a", 0.6755, 0.2317, 0.3233], ["O", "1a", 0.7085, 0.5079, 0.4982], ["O", "1a", 0.9316, 0.3906, 0.874], ["O", "1a", 0.9541, 0.9165, 0.3747], ["O", "1a", 0.9636, 0.1155, 0.6073]], "relaxed_in": "r²SCAN", "starting_structure": "a guess, made by putting other elements into another crystal's structure, and relaxing or resizing it with learned potentials"}, "values": {"host_band_gap_eV": 6.16, "stable_charges": [1, 0, -1, -2], "further_charges_may_be_stable": true, "transition_levels": [{"charges": "+1/0", "above_valence_band_eV": null, "below_conduction_band_eV": null}, {"charges": "0/-1", "above_valence_band_eV": 2.86, "below_conduction_band_eV": 3.3}, {"charges": "-1/-2", "above_valence_band_eV": 5.25, "below_conduction_band_eV": 0.91}], "formation_energy_with_fermi_level_at_valence_band_top_eV": {"+1": null, "0": 1.47, "-1": 4.33, "-2": 9.58, "-3": 15.89}, "formation_energy_with_fermi_level_in_mid_gap_eV": 1.25, "growth_for_these_energies": {"favours_the_defect": "most", "chemical_potentials_from_elements_at_0_K_eV": {"Fe": -0.65, "La": -6.47}, "in_equilibrium_with": ["solid SiO₂ from the Materials Project", "solid Fe₂O₃ from the Materials Project"]}, "unpaired_electrons": {"+1": 4, "0": 5, "-1": 4, "-2": 3}, "capture_of_a_carrier": {"charge_before": 0, "captures": "electron", "zero_phonon_line_eV": 3.3, "relaxation_energy_eV": 1.22, "mean_phonon_energy_meV": 71, "huang_rhys_factor": 17.3, "classical_barrier_to_nonradiative_capture_eV": 0.89, "emission_peak_if_radiative_eV": 2.08, "emission_width_at_300_K_eV": 0.74}}, "ground_state": {"method": "r²SCAN", "program": "our DFT code", "energy_above_hull_meV_per_atom": 18, "magnetic_order": "none"}, "notes_on_the_results": {"notes": ["Those differ slightly, which adds to the error of any difference between the runs, and can by itself fail a check.", "Charges from +1 to −3 were calculated, in a supercell of 66 atoms whose images lie 9.6 Å apart. There, at one mean-value k-point, away from Γ, VASP relaxed 31 defect structures with PBEsol, and then, with r²SCAN, the best at each charge that the defect held. A relaxation stops, often at its first step in the second functional, once it is predicted to gain under 4 meV more in the first or 8 meV in the second, and that gain is counted. One that runs out of steps may have up to 50 meV left. The size correction (after Kumagai and Oba) uses a static permittivity of 11.5 to 14.9 by axis. Of three sites it is on the one that is lowest at a charge of −1, by 0.53 and 0.60 eV in PBEsol. Its other charges were started only there, and on another site its levels may differ. Of the four sites that La has, only three were calculated.", "Aligned by the mean electrostatic potential, HSE06's valence-band top lies 0.78 eV below r²SCAN's, and its conduction-band bottom 0.36 eV above r²SCAN's, whose gap is 5.02 eV with the supercell's settings. Unless it is said below, a deep level stays put while those edges move, so its depth changes by that edge's shift.", "The formation energies and levels are from single points in our DFT code with r²SCAN, at the same k-point, on the structures that VASP relaxed: the perfect cell's and the defect's at charges of +1, 0, −1, −2 and −3. The elements' energies are our DFT code's too, as the chemical potentials are. The structures, the spins, the orbitals that decide which states count and the relaxation that follows a capture are VASP's. So are r²SCAN's own gap and band edges above.", "It isn't clear whether one of its orbitals shifts with a band edge from r²SCAN to HSE06, which leaves its donor level unsettled.", "At a charge of −1, with four unpaired electrons and 94% of the atoms' spin on one Fe, it has 6 O at 2.00 to 2.69 Å, where La had 8 O at 2.36 to 2.69 Å (of which 2 O are now 3.35 Å away), and lies 0.5 Å off the site. At a charge of −2, with three unpaired electrons and 95% of the atoms' spin on one Fe, it has 4 O at 1.97 to 2.60 Å, where La had 8 O at 2.36 to 2.69 Å (of which 4 O are now 3.03 to 3.64 Å away), and lies 0.8 Å off the site. At a charge of 0, with five unpaired electrons and 86% of the atoms' spin on one Fe, it has 6 O at 1.92 to 2.61 Å, where La had 8 O at 2.36 to 2.69 Å (of which 2 O are now 3.41 to 3.45 Å away), and lies 0.5 Å off the site, and 2 O atoms have moved 0.8 to 0.9 Å towards the defect's site. At a charge of +1, with four unpaired electrons and 72% of the atoms' spin on one Fe, it has 6 O at 1.91 to 2.72 Å, where La had 8 O at 2.36 to 2.69 Å (of which 2 O are now 3.40 to 3.47 Å away), and lies 0.5 Å off the site, and 2 O atoms have moved 0.8 to 0.9 Å towards the defect's site.", "At a charge of 0 the defect can capture an electron from the conduction-band bottom, which frees 3.30 eV. The atoms then move, by 4.1 amu^½ Å in mass-weighted distance, and give 1.22 eV to phonons, so the emission peaks at 2.08 eV. Of that relaxation, 0.46 eV is the correction for the cell's size, mostly for the ions' polarisation beyond it. The motion and its forces are only those within the cell. By the forces that set off that motion, the phonons' mean energy is 71 meV, and so the Huang–Rhys factor is 17. That makes the band 0.69 eV wide at half its height in the cold, and 0.74 eV at 300 K. The two states' parabolas cross 0.89 eV up, which is the classical barrier to capture without light. Any error in HSE06's gap passes into these energies. Stiff modes rule the phonons' mean energy, so the Huang–Rhys factor is a lower bound. This isn't the light of a transition within Fe's own d or f shells, which wasn't calculated. In our tests in GaN, this method's emission peaks were 0.15 to 0.9 eV too low.", "Where Fe has a partly filled d or f shell, its levels are less sure, since r²SCAN misplaces such a shell. Much of the conduction-band bottom lies on La, whose 4f levels r²SCAN misplaces, so the defect's levels are less sure than usual.", "O₂ is taken as no richer than at 1000 K and 1 bar, and all else is at 0 K. With the Fermi level less than 1.83 eV below the conduction-band bottom its energy is below zero, so it would form until it had pushed the Fermi level back.", "The size correction reaches 2.1 eV, so the energy at a charge of −3 is less sure. Only the nearest neighbours are listed, so longer bonds may be left out. HSE06 often makes so wide a gap too narrow, by a few tenths of an eV or, in the widest, by over 2 eV, so levels may lie further from one edge or both than is given, and one just inside the true gap may be missed. The edges' error also passes into the formation energies of charged states, and of those with a shallow or localised carrier.", "At one or more charges, the potentials at the distant atoms, on which the correction for the supercell's size is aligned, disagree among themselves. So that correction is unusually uncertain there, and the values that it's likeliest to spoil aren't given.", "The remaining notes are on the crystal's structure and ground state.", "The crystal lies 18 meV per atom above another structure of this formula, in space group P4_1."]}, "run_times": {"this_property": ["Our DFT code, r²SCAN single point (22 atoms, 36 k-points): 34 s on 4 vCPUs (Intel Xeon).", "Our DFT code, HSE06 single point with band energies (22 atoms, 3×3×3 k-mesh, bands at 2 k-points): 97 s on 16 vCPUs (AMD EPYC).", "Our DFT code, r²SCAN single point with band energies (22 atoms, 72 k-points, bands at 4 k-points): 18 s on 16 vCPUs (Intel Xeon).", "Our DFT code, r²SCAN DFPT Γ-point phonons, permittivity and Born charges with their ground state (22 atoms, 36 k-points, further k-points of its own for the field's response): 75 s on 16 vCPUs (AMD EPYC).", "pydefect, finite-size charge corrections, 32 runs: 2 to 3 s each on 4 vCPUs, summing to 72 s.", "Our DFT code, r²SCAN single point, 6 runs (66 atoms, 1 k-point): from 33 s to 3.4 min (spin-polarised, charged cell) on 4 vCPUs (Intel Xeon), summing to 10 min.", "Its runs, timed or not, include those on the perfect crystal, and any on an element, but not those behind its hull of competing phases."]}}